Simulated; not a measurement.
{"formula": "SmOs4B4", "space_group": "P4_2/n", "property": "surface energy and work function", "of": {"face": "(1 1 0)", "terminations": ["Sm, with B at 0.63 Å beneath it as cut", "B, with Os at 0.70 Å beneath it as cut"]}, "method": {"name": "r²SCAN on a slab", "program": "our DFT code", "known_error": "In our r²SCAN tests, work functions were 0.2 eV too low on average and up to 0.7 (37 faces of 16 crystals), and five elements' mean surface energies within 21% of measurement; compounds' are untested."}, "notes": ["The surface stress is rough: in our test on one face of a metal, it went from 0.8 to 1.9 N/m with the mesh and the thickness.", "The cut breaks 18.7 Sm–B (2.91 to 3.06 Å), 18.7 Sm–Os (3.20 Å), 9.4 Os–B (2.15 Å), 4.7 B–B (1.77 Å) and 4.7 Os–Os (2.89 Å) bonds per nm², besides 9.4 Sm–B (3.46 Å) contacts, for the two new faces together.", "The slab's two sides differ, so its energy and stress are their means, and any pair of numbers is in the order of the terminations.", "The slab is bare and stoichiometric. A learned potential (PET-OMat) chose its cut and starting positions, from which r²SCAN relaxed it, with its middle held. A reconstruction may have been missed, and no other thickness was tried.", "The values leave out spin–orbit coupling.", "The remaining notes are on the crystal's structure and ground state.", "Sm is calculated as trivalent, with its 4f electrons held in the core, so their moment and levels are left out. Its PAW file is pslibrary's, regenerated with an added f projector that was set by agreement with VASP.", "The ground state's values with spin–orbit coupling are our DFT code's without it, plus the changes that VASP finds in r²SCAN, since our DFT code can't add it with our PAW files that hold 4f electrons in the core."], "values": {"mean_surface_energy_J_per_m2": 2.35, "work_function_eV": [2.47, 5.23], "mean_tensile_surface_stress_averaged_over_directions_N_per_m": -0.5, "outer_atoms_move_out_from_slab_middle_A": [{"Sm": -0.27}, {"B": -0.36}]}, "structure": {"origin_choice": 2, "cell": {"a": 7.559, "c": 3.991}, "sites": [["Sm", "2a", 0.25, 0.25, 0.25], ["Os", "8g", 0.1042, 0.6432, 0.1372], ["B", "8g", 0.0312, 0.914, 0.1391]], "relaxed_in": "r²SCAN", "starting_structure": "a calculated one from the Materials Project", "slab": {"atoms": 36, "thickness_A": 10.7, "surface_cell": {"a": 3.99, "b": 10.69, "gamma": 90.0}}}, "ground_state": {"method": "r²SCAN", "program": "our DFT code", "energy_above_hull_meV_per_atom": 0, "magnetic_order_without_4f_moments": "none"}, "notes_on_the_results": {"notes": ["Another cut of this face gives 2.33 J/m²."]}, "run_times": {"this_property": ["The learned potential PET-OMat, first guess at the structure, which DFT may not use (18 atoms): 10 s on 4 vCPUs (AMD EPYC).", "The learned potential PET-OMat, screening and relaxations of candidate slabs, 3 runs (at most 112 atoms): from 94 s (1 face) to 7.2 min (13 faces) on 16 vCPUs (AMD EPYC), summing to 11 min.", "Our DFT code, r²SCAN relaxation in a fixed cell, 5 runs (cell with vacuum): from 52 s (36 atoms, 50 k-points, 6 steps) to 5.1 min (72 atoms, 25 k-points, 8 steps) on 16 vCPUs, summing to 11 min.", "Our DFT code, r²SCAN single point, 10 runs: from 18 s (18 atoms, 1,088 k-points) to 2.4 min (36 atoms, 504 k-points) on 16 vCPUs, summing to 12 min.", "Together these used 9.0 vCPU-hours.", "These runs were for 5 cuts of its faces together."]}}